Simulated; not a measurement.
{"formula": "Y4Au2Zn", "space_group": "R-3m", "property": "relaxed structure and formation energy", "method": {"name": "r²SCAN", "program": "our DFT code", "known_error": "On alloys and other crystals with few anions or none in our tests, it missed measured formation enthalpies by 0.05 eV per atom and volumes by 1.5% on average. Its competing phases and elements may have used any of our builds. Put on one zero, their energies agreed within 0.13 meV per atom in nine of ten, but about one magnetic run in fifty ended in another state."}, "notes": ["A learned potential took the relaxation's first steps, and DFT finished it. No distortion of lower symmetry was looked for, except any that an order of spins or orbitals brings, so the crystal may be unstable against one.", "The values with spin–orbit coupling rest on a further run, with no atom moved. All the others leave it out. In our tests on six compounds, our DFT code and VASP differed by 0.01 eV per atom on average in the coupling's effect on the formation energy.", "The hull is built from a list of measured and predicted phases of these elements, in the same method. Most of those were relaxed by a learned potential and then loosely by DFT, which in a few left the potential's cell as it was.", "In our tests the cohesive energies of 22 transition metals missed by 0.4 eV per atom on average, and a compound carries its elements' errors in proportion.", "The states at the Fermi level are averaged over about 0.1 eV.", "A label such as Y1 counts that element's sites, in the structure's order.", "The formation energy is relative to hcp Y (ferromagnetic in r²SCAN, unlike the real metal; the moments lower that metal by about 40 meV per Y atom), fcc Au and hcp Zn.", "Our list of phases has no other structure of this formula, so none was compared."], "structure": {"cell": {"a": 5.01, "c": 24.524}, "sites": [["Y", "6c", 0, 0, 0.1258], ["Y", "6c", 0, 0, 0.3765], ["Au", "6c", 0, 0, 0.2492], ["Zn", "3a", 0, 0, 0]], "relaxed_in": "r²SCAN", "before_relaxation": {"source": "a calculated one from the Alexandria database", "space_group": "R-3m", "cell": {"a": 5.043, "c": 24.592}, "sites": [["Y", "6c", 0, 0, 0.1262], ["Y", "6c", 0, 0, 0.377], ["Au", "6c", 0, 0, 0.2498], ["Zn", "3a", 0, 0, 0]]}}, "values": {"formation_energy_eV_per_atom": -0.599, "energy_above_hull_meV_per_atom": 91, "cohesive_energy_eV_per_atom": 4.14, "band_gap_eV": 0.0, "states_at_fermi_level_per_eV_per_atom": 0.58, "unenhanced_sommerfeld_coefficient_mJ_per_K2_per_mol_of_atoms": 1.37, "density_g_per_cm3": 7.62, "volume_Å3_per_atom": 25.38, "magnetic_order": "none", "formation_energy_with_spin_orbit_eV_per_atom": -0.63, "band_gap_with_spin_orbit_eV": 0.0, "states_at_fermi_level_with_spin_orbit_per_eV_per_atom": 0.56, "dimensions_of_bonding": 3, "is_polar": false, "nearest_neighbours_Å": {"Y–Au": 3.03, "Y–Zn": 3.08}, "neighbours": {"Y1": "4 Au (1 at 3.03 and 3 at 3.07 Å), 1 Zn at 3.08 Å and 6 Y (3 at 3.52 and 3 at 3.53 Å)", "Y2": "4 Au (3 at 3.06 and 1 at 3.12 Å), 3 Zn at 3.08 Å and 6 Y (3 at 3.53 and 3 at 3.59 Å)", "Au": "8 Y at 3.03 to 3.12 Å", "Zn": "8 Y at 3.08 Å [cube]"}, "shortest_distances_of_other_pairs_Å": {"Au–Zn": 3.55}, "lowest_mixture_of_other_formulas": [{"formula": "Y2Au", "space_group": "Pnma", "share_of_atoms": 0.643, "formation_energy_eV_per_atom": -0.709, "structure_is_from": "the Materials Project"}, {"formula": "YZn2", "space_group": "Imma", "share_of_atoms": 0.214, "formation_energy_eV_per_atom": -0.453, "structure_is_by_analogy": true}, {"formula": "YAu", "space_group": "Cmcm", "share_of_atoms": 0.143, "formation_energy_eV_per_atom": -0.957, "structure_is_from": "the Materials Project"}], "energy_above_that_mixture_meV_per_atom": 91}, "notes_on_the_results": {"notes": ["No lower state came from starting with parallel or opposed spins."]}, "run_times": {"relaxation_and_ground_state": ["The learned potential PET-MAD, first guess at the structure, which DFT may not use (7 atoms): 13 s on 4 vCPUs (AMD EPYC).", "Our DFT code, r²SCAN single point, 11 runs: from 9 s (7 atoms, 196 k-points, light settings) to 56 s (14 atoms, 98 k-points, spin-polarised, light settings) on 4 vCPUs, summing to 3.9 min.", "Our DFT code, r²SCAN relaxation (7 atoms, 256 k-points, 4 steps): 17 s on 4 vCPUs (Intel Xeon).", "Our DFT code, r²SCAN single point with band energies (7 atoms, 256 k-points, bands at 150 k-points): 21 s on 4 vCPUs (AMD EPYC).", "Our DFT code, r²SCAN single point with density of states (7 atoms, 108 k-points, 864-point k-mesh for the density of states): 18 s on 4 vCPUs (Intel Xeon).", "Our DFT code, r²SCAN+SOC single point with density of states (7 atoms, 108 k-points, 864-point k-mesh for the density of states): 14 s on 16 vCPUs (AMD EPYC).", "Together these used 24 vCPU-minutes."]}}